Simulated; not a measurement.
{"formula": "Na2Cd3Br8", "space_group": "C2/m", "property": "spin–orbit splittings at the band edges", "method": {"name": "r²SCAN with spin–orbit coupling", "program": "dft", "known_error": "In our tests on 11 semiconductors with no atom heavier than tellurium, r²SCAN's split-off energies were typically 5% under the measured ones (in Carrier and Wei, arXiv:cond-mat/0403409), while its gaps are usually too narrow, and its spin splittings have had only one test against measurement (Sakano et al., arXiv:1205.3005)."}, "notes": ["The bands, and so the gap, were made self-consistent with spin–orbit coupling, with no atom moved.", "The crystal has an inversion, which with time reversal keeps every level twofold, so no band's spins are split.", "Coordinates of k are in the reciprocal axes of the conventional cell.", "The remaining notes are on the crystal's structure and ground state.", "The gap of a halide in r²SCAN+rVV10 is typically 25 to 35% too narrow, by our tests."], "caution": "Some of these results are doubtful; see the notes after them.", "structure": {"cell": {"a": 13.271, "b": 8.131, "c": 6.944, "beta": 91.53}, "sites": [["Na", "4i", 0.2743, 0, 0.9815], ["Cd", "2a", 0, 0, 0], ["Cd", "4h", 0, 0.2572, 0.5], ["Br", "4i", 0.117, 0, 0.3379], ["Br", "4i", 0.3784, 0, 0.6312], ["Br", "8j", 0.1208, 0.2348, 0.8344]], "relaxed_in": "r²SCAN+rVV10", "starting_structure": "a calculated one from the Alexandria database"}, "values": {"r²SCAN_gap_without_the_coupling_eV": 3.44, "r²SCAN_gap_with_the_coupling_eV": 3.33, "valence_top_at": "zone-boundary point k = (1, 0, 0)", "conduction_bottom_at": "Γ", "valence_spin_splitting_meV": 0, "valence_spin_splitting_coefficient_α_eV_Å": 0, "conduction_spin_splitting_meV": 0, "conduction_spin_splitting_coefficient_α_eV_Å": 0}, "ground_state": {"method": "r²SCAN+rVV10", "program": "dft", "energy_above_hull_meV_per_atom": 30, "magnetic_order": "none"}, "notes_on_the_results": {"notes": ["Without the coupling, the valence edge at the zone-boundary point k = (1, 0, 0) has three levels within 162 meV. With it, the second pair of levels there lies 222 meV lower than the first, and the third 285 meV lower. The closest fit to one threefold level has a split-off energy of 225 meV, with the reverse of the coupling's sign in p orbitals. That doesn't count as a value, since without the coupling another level lies only 241 meV beyond them, and may be among those pairs.", "Without the coupling, the conduction edge isn't a threefold level that lies clear of the other bands, so it gets no split-off energy.", "The remaining notes are on the crystal's structure and ground state.", "The crystal's relaxation moved far from the starting structure."]}, "run_times": {"this_property": ["r²SCAN single point, 2 runs (13 atoms): 13 s (30 k-points) and 42 s (96 k-points) on 4 vCPUs (Intel Xeon).", "r²SCAN single point with band energies (13 atoms, 30 k-points, bands at 65 k-points): 19 s on 16 vCPUs (Intel Xeon).", "r²SCAN single point with band energies (13 atoms, 30 k-points, bands at 10 k-points): 16 s on 4 vCPUs (Intel Xeon).", "r²SCAN+SOC single point with band energies (13 atoms, 30 k-points, with a search for the band edges over many further k-points): 9 s on 16 vCPUs (AMD EPYC).", "Together these used 12 vCPU-minutes."]}}